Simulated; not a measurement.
{"material": "amorphous Ti₀.₇Hf₀.₃O₂ on Ge", "family": "amorphous insulators on silicon, germanium and other cubic channels", "design": {"channel": "Ge", "host": "Ti", "guest": "Hf", "share": 0.3, "nitrogen": 0}, "what": "one periodic stack of amorphous Ti₀.₇Hf₀.₃O₂ and Ge(001), with two interfaces", "formula": "Hf13Ti30Ge88O102", "method": "A stack is periodic, with two abrupt interfaces on Ge(001), and has no native oxide, interlayer, hydrogen or fixed charge. The insulator has just enough extra anions to take the electrons of the faces' cut bonds. The insulator was melted and quenched between the faces by the learned potential PET-MAD, with every mass set to 25 u, under restraints that keep the channel whole, its back bonds free of anions, the anions apart and the film unpolarised. Then r²SCAN relaxed it for up to about eight steps at one k-point, with the channel's inner planes held, and lined up the two sides by the potentials at their atoms. The insulator's edges are medians over 6 cells of the glass alone, which PET-MAD quenched and r²SCAN relaxed. They are from PBE0 with 1/ε∞ of exact exchange, in one snapshot of PET-MAD's zero-point and 300 K vibrations. The channel's edges are HSE06's at r²SCAN's lattice, with the valence edge raised as spin–orbit coupling raises r²SCAN's. The code is our DFT code, but for the channel's lattice and spin–orbit shift and the glass's ε∞, which are VASP's.", "check_against_measurements": {"summary": "This method failed its check, against internal photoemission from one group on 12 channels and photoemission from seven groups on silicon. Between channels, a change in the insulator's conduction edge over the channel's valence edge was 0.68 eV off (root mean square), where 0.5 was allowed and predicting no change gives 0.70. A change of insulator was 0.69 eV off for electrons, against 0.64, and 0.87 for holes, against 0.92. Without silica, both were about twice as far off as predicting no change. Against internal photoemission, the conduction edges of insulators other than silica lay 0.5 eV too low on silicon, on average, and 0.5 eV too high on germanium. Barriers for holes were 0.7 eV too high on average, and Al₂O₃'s and HfO₂'s on silicon 0.9 to 2.3 eV too high. Nine of the alloy channels weren't compared, SiGe among them. The channel's gap, which the barrier for electrons subtracts, is unchecked, as are the density, the permittivity and the bonds.", "properties": {}}, "caveats": ["The potential feels no long-range field, and it sets where the ions near the interface end up, and so the interface's dipole. Melting eight pairs again in r²SCAN moved their mean barriers by up to 0.7 eV, and the standard errors leave that out.", "A stack has a gap if r²SCAN gives it over 0.3 eV at its one k-point. The others are averaged in, and the mean is unsound if they are the majority.", "By our own rule, a cell is partly crystallised if its cations' strongest Bragg peak is over half a perfect crystal's. Glassy ones have 0.15 to 0.4 of it, and some lie between.", "The hybrid's gaps of these glasses can miss those of real films by about 2 eV either way. Silica's is 9.9 eV against a measured 8.9 (Afanas'ev and Stesmans, 2000)."], "this_stack": {"electron_barrier_ev": 0.767, "hole_barrier_ev": 3.533, "r2scan_gap_at_one_k_point_ev": 0.248}, "mean_of_all_stacks": {"electron_barrier_ev": 1.315, "hole_barrier_ev": 2.983, "percent_with_a_gap": 90.0}, "partly_crystallised": false, "strongest_bragg_peak_of_the_cations": 0.263, "mean_atom_of_the_channel_faces": {"bonds_to_insulator_anions": 2.0, "bonds_to_insulator_cations": 0.0, "bonds_along_the_face": 0.0, "share_with_under_four_bonds": 0.0}, "largest_force_left_ev_angstrom": 0.125, "quench_ps": 14.1, "structure_from_learned_potential": {"lattice_angstrom": [[11.361, 0.0, 0.0], [0.0, 11.361, 0.0], [0.0, 0.0, 33.965]], "sites_fractional": [["Ge", 0.9967, 0.003, 0.4096], ["Ge", 0.2052, 0.1989, 0.4225], ["Ge", 0.0015, 0.4871, 0.4302], ["Ge", 0.2658, 0.7662, 0.4199], ["Ge", 0.4734, 0.9722, 0.4152], ["Ge", 0.7777, 0.2888, 0.4198], ["Ge", 0.5072, 0.5182, 0.4217], ["Ge", 0.7821, 0.8089, 0.4278], ["Ge", 0.125, 0.3716, 0.3819], ["Ge", 0.3648, 0.1224, 0.3779], ["Ge", 0.1301, 0.8729, 0.375], ["Ge", 0.3775, 0.6304, 0.3772], ["Ge", 0.6297, 0.3896, 0.3789], ["Ge", 0.8697, 0.1381, 0.3751], ["Ge", 0.6313, 0.8765, 0.377], ["Ge", 0.8821, 0.6346, 0.3875], ["Ge", 0.003, 0.256, 0.3352], ["Ge", 0.2503, 0.9998, 0.3335], ["Ge", 0.9992, 0.7468, 0.3372], ["Ge", 0.2512, 0.4981, 0.3378], ["Ge", 0.5013, 0.2533, 0.3384], ["Ge", 0.7493, 0.0051, 0.3347], ["Ge", 0.5044, 0.7507, 0.3351], ["Ge", 0.7572, 0.5113, 0.338], ["Ge", 0.125, 0.125, 0.2927], ["Ge", 0.375, 0.375, 0.2927], ["Ge", 0.125, 0.625, 0.2927], ["Ge", 0.375, 0.875, 0.2927], ["Ge", 0.625, 0.125, 0.2927], ["Ge", 0.875, 0.375, 0.2927], ["Ge", 0.625, 0.625, 0.2927], ["Ge", 0.875, 0.875, 0.2927], ["Ge", 0.0, 0.0, 0.2509], ["Ge", 0.25, 0.25, 0.2509], ["Ge", 0.0, 0.5, 0.2509], ["Ge", 0.25, 0.75, 0.2509], ["Ge", 0.5, 0.0, 0.2509], ["Ge", 0.75, 0.25, 0.2509], ["Ge", 0.5, 0.5, 0.2509], ["Ge", 0.75, 0.75, 0.2509], ["Ge", 0.125, 0.375, 0.2091], ["Ge", 0.375, 0.125, 0.2091], ["Ge", 0.125, 0.875, 0.2091], ["Ge", 0.375, 0.625, 0.2091], ["Ge", 0.625, 0.375, 0.2091], ["Ge", 0.875, 0.125, 0.2091], ["Ge", 0.625, 0.875, 0.2091], ["Ge", 0.875, 0.625, 0.2091], ["Ge", 0.0, 0.25, 0.1672], ["Ge", 0.25, 0.0, 0.1672], ["Ge", 0.0, 0.75, 0.1672], ["Ge", 0.25, 0.5, 0.1672], ["Ge", 0.5, 0.25, 0.1672], ["Ge", 0.75, 0.0, 0.1672], ["Ge", 0.5, 0.75, 0.1672], ["Ge", 0.75, 0.5, 0.1672], ["Ge", 0.125, 0.125, 0.1254], ["Ge", 0.375, 0.375, 0.1254], ["Ge", 0.125, 0.625, 0.1254], ["Ge", 0.375, 0.875, 0.1254], ["Ge", 0.625, 0.125, 0.1254], ["Ge", 0.875, 0.375, 0.1254], ["Ge", 0.625, 0.625, 0.1254], ["Ge", 0.875, 0.875, 0.1254], ["Ge", 0.0014, 0.9963, 0.0815], ["Ge", 0.2526, 0.2486, 0.0837], ["Ge", 0.0004, 0.499, 0.0855], ["Ge", 0.2429, 0.7535, 0.0807], ["Ge", 0.5064, 1.0, 0.0821], ["Ge", 0.7475, 0.2511, 0.0862], ["Ge", 0.4997, 0.4989, 0.0818], ["Ge", 0.749, 0.7517, 0.0823], ["Ge", 0.1245, 0.3743, 0.045], ["Ge", 0.3788, 0.1266, 0.0416], ["Ge", 0.1138, 0.8732, 0.0333], ["Ge", 0.364, 0.6183, 0.0408], ["Ge", 0.6329, 0.3713, 0.0424], ["Ge", 0.8649, 0.124, 0.0462], ["Ge", 0.6349, 0.8808, 0.0379], ["Ge", 0.8744, 0.6196, 0.0441], ["Ge", 0.9861, 0.2537, 0.0076], ["Ge", 0.2812, 0.9827, 0.9987], ["Ge", 0.9862, 0.7202, 0.9935], ["Ge", 0.2088, 0.5187, 0.9991], ["Ge", 0.4834, 0.2777, 0.0011], ["Ge", 0.7561, 0.0222, 0.9945], ["Ge", 0.4854, 0.7602, 0.0053], ["Ge", 0.7862, 0.4657, 0.0027], ["O", 0.536, 0.504, 0.9145], ["O", 0.5155, 0.5612, 0.7755], ["O", 0.9685, 0.8624, 0.9057], ["O", 0.0616, 0.1957, 0.7447], ["O", 0.3576, 0.1679, 0.725], ["O", 0.6356, 0.9783, 0.7222], ["Ti", 0.2258, 0.6002, 0.6014], ["Hf", 0.6089, 0.2877, 0.816], ["Ti", 0.4406, 0.5044, 0.8263], ["O", 0.2052, 0.4259, 0.9554], ["O", 0.0538, 0.4564, 0.8088], ["O", 0.8667, 0.364, 0.8381], ["O", 0.1236, 0.5041, 0.6285], ["Ti", 0.0222, 0.046, 0.7721], ["O", 0.8366, 0.5747, 0.8045], ["O", 0.4493, 0.6396, 0.8569], ["O", 0.5491, 0.0291, 0.4564], ["Ti", 0.8296, 0.9603, 0.7246], ["O", 0.1028, 0.6217, 0.9816], ["Hf", 0.3789, 0.4147, 0.9294], ["O", 0.5135, 0.2386, 0.867], ["O", 0.0443, 0.8802, 0.8013], ["Hf", 0.9759, 0.0387, 0.9205], ["O", 0.7272, 0.2121, 0.6151], ["O", 0.3765, 0.8621, 0.9902], ["Ti", 0.9268, 0.5083, 0.8462], ["O", 0.8859, 0.9871, 0.9687], ["O", 0.301, 0.5789, 0.806], ["Ti", 0.5577, 0.89, 0.8712], ["O", 0.592, 0.1845, 0.6873], ["O", 0.6436, 0.9705, 0.6389], ["O", 0.8848, 0.7127, 0.9542], ["O", 0.8414, 0.8633, 0.8455], ["O", 0.4089, 0.8285, 0.8988], ["O", 0.612, 0.4632, 0.8367], ["O", 0.2754, 0.2649, 0.904], ["Hf", 0.1137, 0.3092, 0.9218], ["O", 0.3819, 0.5535, 0.6059], ["Hf", 0.5226, 0.6901, 0.5083], ["O", 0.9619, 0.1021, 0.8195], ["O", 0.1264, 0.6401, 0.7519], ["O", 0.7987, 0.3098, 0.7048], ["Ti", 0.2069, 0.5868, 0.5015], ["O", 0.8855, 0.3837, 0.4405], ["Ti", 0.681, 0.5478, 0.7883], ["O", 0.0447, 0.413, 0.8817], ["Ti", 0.7437, 0.3598, 0.5949], ["O", 0.5768, 0.6421, 0.5621], ["O", 0.7297, 0.3334, 0.5432], ["O", 0.1979, 0.0496, 0.7778], ["Ti", 0.5376, 0.5828, 0.6089], ["O", 0.1836, 0.8375, 0.7086], ["O", 0.3795, 0.8639, 0.4374], ["O", 0.7061, 0.8222, 0.4739], ["O", 0.6686, 0.0779, 0.5262], ["O", 0.9913, 0.9335, 0.7321], ["Ti", 0.1114, 0.7978, 0.7534], ["O", 0.192, 0.7008, 0.863], ["O", 0.8264, 0.0591, 0.8893], ["Hf", 0.5949, 0.8455, 0.6776], ["Ti", 0.6985, 0.1095, 0.653], ["O", 0.7255, 0.4999, 0.9572], ["Hf", 0.3194, 0.9915, 0.8969], ["O", 0.4013, 0.4066, 0.9912], ["O", 0.7078, 0.2381, 0.4624], ["O", 0.496, 0.28, 0.5134], ["Hf", 0.0816, 0.8377, 0.859], ["O", 0.3564, 0.6442, 0.7011], ["O", 0.5528, 0.4284, 0.7026], ["Ti", 0.8489, 0.754, 0.8043], ["Ti", 0.2999, 0.7761, 0.6776], ["O", 0.624, 0.4504, 0.6131], ["Ti", 0.5018, 0.1042, 0.7288], ["Hf", 0.5169, 0.5985, 0.7157], ["Ti", 0.6481, 0.2316, 0.5113], ["O", 0.2568, 0.8951, 0.847], ["O", 0.8997, 0.3682, 0.9855], ["O", 0.1663, 0.6245, 0.5523], ["Hf", 0.0205, 0.2762, 0.8364], ["O", 0.7287, 0.17, 0.8259], ["O", 0.8088, 0.56, 0.8862], ["Ti", 0.9896, 0.4509, 0.6503], ["O", 0.4547, 0.9945, 0.7687], ["Hf", 0.5994, 0.8755, 0.7783], ["Ti", 0.842, 0.6681, 0.7124], ["Ti", 0.1735, 0.5146, 0.7786], ["Ti", 0.8015, 0.0345, 0.838], ["O", 0.959, 0.6894, 0.8515], ["Ti", 0.3213, 0.7327, 0.8347], ["O", 0.4145, 0.4111, 0.4433], ["O", 0.2712, 0.4382, 0.5112], ["O", 0.9264, 0.7261, 0.754], ["O", 0.6437, 0.9648, 0.8323], ["O", 0.8823, 0.4223, 0.6126], ["Ti", 0.9202, 0.211, 0.7055], ["O", 0.6842, 0.7234, 0.8025], ["O", 0.4636, 0.8458, 0.8232], ["O", 0.519, 0.8625, 0.52], ["O", 0.0688, 0.5156, 0.475], ["O", 0.5552, 0.7684, 0.7328], ["O", 0.8963, 0.9154, 0.4383], ["O", 0.5454, 0.7091, 0.9611], ["O", 0.7849, 0.8134, 0.6935], ["O", 0.4246, 0.3293, 0.8049], ["Hf", 0.2301, 0.2332, 0.7588], ["O", 0.8688, 0.1051, 0.7498], ["O", 0.702, 0.2992, 0.9071], ["O", 0.0425, 0.1897, 0.9625], ["O", 0.0926, 0.0972, 0.4375], ["O", 0.0124, 0.3062, 0.6751], ["O", 0.1375, 0.9815, 0.8976], ["O", 0.2649, 0.8119, 0.7828], ["O", 0.6906, 0.3881, 0.7713], ["O", 0.6684, 0.1062, 0.9615], ["O", 0.3635, 0.6476, 0.508], ["O", 0.3439, 0.0897, 0.8454], ["O", 0.4917, 0.258, 0.9469], ["Ti", 0.4652, 0.6687, 0.9165], ["O", 0.2235, 0.4015, 0.7461], ["O", 0.7846, 0.9034, 0.7744], ["Ti", 0.6448, 0.3197, 0.7218], ["O", 0.2346, 0.7332, 0.6308], ["O", 0.3437, 0.5938, 0.9349], ["Ti", 0.5998, 0.1729, 0.917], ["O", 0.195, 0.7002, 0.4588], ["O", 0.9268, 0.5684, 0.6823], ["O", 0.7131, 0.5925, 0.7326], ["O", 0.4237, 0.8787, 0.6736], ["O", 0.5202, 0.0264, 0.9002], ["O", 0.0313, 0.188, 0.8872], ["Ti", 0.6908, 0.4582, 0.9077], ["Hf", 0.8356, 0.7428, 0.898], ["O", 0.2704, 0.2197, 0.4685], ["O", 0.8445, 0.0807, 0.6783], ["O", 0.5748, 0.207, 0.7609], ["O", 0.5737, 0.6003, 0.4595], ["Ti", 0.3197, 0.964, 0.8002], ["O", 0.3617, 0.4271, 0.8675], ["O", 0.2897, 0.0461, 0.952], ["Ti", 0.6226, 0.9522, 0.4961], ["Ti", 0.3538, 0.2596, 0.8498], ["Ti", 0.3652, 0.3363, 0.4871], ["O", 0.6603, 0.7884, 0.8944], ["O", 0.573, 0.6719, 0.6578], ["O", 0.1978, 0.2626, 0.8182]]}, "structure_after_r2scan": {"lattice_angstrom": [[11.361, 0.0, 0.0], [0.0, 11.361, 0.0], [0.0, 0.0, 33.965]], "sites_fractional": [["Ge", 0.9963, 0.0011, 0.4078], ["Ge", 0.2058, 0.1978, 0.4196], ["Ge", 0.003, 0.4833, 0.4267], ["Ge", 0.2663, 0.7662, 0.4179], ["Ge", 0.4753, 0.9708, 0.4122], ["Ge", 0.7805, 0.2871, 0.4171], ["Ge", 0.51, 0.513, 0.4183], ["Ge", 0.7811, 0.8062, 0.4247], ["Ge", 0.1254, 0.3692, 0.3802], ["Ge", 0.3656, 0.1213, 0.3769], ["Ge", 0.1299, 0.8716, 0.374], ["Ge", 0.3761, 0.627, 0.3768], ["Ge", 0.6328, 0.387, 0.3768], ["Ge", 0.8703, 0.1355, 0.3738], ["Ge", 0.6314, 0.8743, 0.3751], ["Ge", 0.884, 0.6336, 0.3872], ["Ge", 0.0025, 0.2546, 0.3339], ["Ge", 0.2502, 0.9992, 0.3327], ["Ge", 0.9985, 0.746, 0.336], ["Ge", 0.2504, 0.4966, 0.3363], ["Ge", 0.5012, 0.2523, 0.3371], ["Ge", 0.7489, 0.004, 0.3335], ["Ge", 0.5023, 0.7482, 0.3343], ["Ge", 0.759, 0.5119, 0.3367], ["Ge", 0.125, 0.125, 0.2927], ["Ge", 0.375, 0.375, 0.2927], ["Ge", 0.125, 0.625, 0.2927], ["Ge", 0.375, 0.875, 0.2927], ["Ge", 0.625, 0.125, 0.2927], ["Ge", 0.875, 0.375, 0.2927], ["Ge", 0.625, 0.625, 0.2927], ["Ge", 0.875, 0.875, 0.2927], ["Ge", 0.0, 0.0, 0.2509], ["Ge", 0.25, 0.25, 0.2509], ["Ge", 0.0, 0.5, 0.2509], ["Ge", 0.25, 0.75, 0.2509], ["Ge", 0.5, 0.0, 0.2509], ["Ge", 0.75, 0.25, 0.2509], ["Ge", 0.5, 0.5, 0.2509], ["Ge", 0.75, 0.75, 0.2509], ["Ge", 0.125, 0.375, 0.2091], ["Ge", 0.375, 0.125, 0.2091], ["Ge", 0.125, 0.875, 0.2091], ["Ge", 0.375, 0.625, 0.2091], ["Ge", 0.625, 0.375, 0.2091], ["Ge", 0.875, 0.125, 0.2091], ["Ge", 0.625, 0.875, 0.2091], ["Ge", 0.875, 0.625, 0.2091], ["Ge", 0.0, 0.25, 0.1672], ["Ge", 0.25, 0.0, 0.1672], ["Ge", 0.0, 0.75, 0.1672], ["Ge", 0.25, 0.5, 0.1672], ["Ge", 0.5, 0.25, 0.1672], ["Ge", 0.75, 0.0, 0.1672], ["Ge", 0.5, 0.75, 0.1672], ["Ge", 0.75, 0.5, 0.1672], ["Ge", 0.125, 0.125, 0.1254], ["Ge", 0.375, 0.375, 0.1254], ["Ge", 0.125, 0.625, 0.1254], ["Ge", 0.375, 0.875, 0.1254], ["Ge", 0.625, 0.125, 0.1254], ["Ge", 0.875, 0.375, 0.1254], ["Ge", 0.625, 0.625, 0.1254], ["Ge", 0.875, 0.875, 0.1254], ["Ge", 0.0011, 0.9953, 0.0813], ["Ge", 0.2525, 0.2485, 0.0835], ["Ge", 0.0014, 0.4972, 0.0852], ["Ge", 0.2426, 0.753, 0.0801], ["Ge", 0.5061, 0.9999, 0.0819], ["Ge", 0.7473, 0.2504, 0.0862], ["Ge", 0.4974, 0.4994, 0.0818], ["Ge", 0.7486, 0.7518, 0.0825], ["Ge", 0.1254, 0.3733, 0.0433], ["Ge", 0.3767, 0.1242, 0.0405], ["Ge", 0.1129, 0.8727, 0.0319], ["Ge", 0.3642, 0.6184, 0.0393], ["Ge", 0.6299, 0.3699, 0.0422], ["Ge", 0.8653, 0.1238, 0.0455], ["Ge", 0.6337, 0.8796, 0.037], ["Ge", 0.8741, 0.6188, 0.0441], ["Ge", 0.9833, 0.255, 0.0069], ["Ge", 0.2797, 0.9804, 0.9972], ["Ge", 0.9878, 0.7159, 0.9935], ["Ge", 0.2097, 0.5177, 0.9975], ["Ge", 0.4813, 0.2751, 0.0008], ["Ge", 0.7561, 0.0205, 0.9943], ["Ge", 0.4829, 0.762, 0.004], ["Ge", 0.7843, 0.4644, 0.0042], ["O", 0.5338, 0.5007, 0.9123], ["O", 0.5149, 0.5569, 0.7723], ["O", 0.9658, 0.8585, 0.904], ["O", 0.0632, 0.1897, 0.7411], ["O", 0.359, 0.167, 0.7232], ["O", 0.6359, 0.9739, 0.7195], ["Ti", 0.229, 0.5969, 0.5983], ["Hf", 0.6091, 0.283, 0.8139], ["Ti", 0.4387, 0.5001, 0.824], ["O", 0.2038, 0.4221, 0.9531], ["O", 0.0534, 0.4534, 0.8085], ["O", 0.8661, 0.3571, 0.835], ["O", 0.1231, 0.5005, 0.6246], ["Ti", 0.0231, 0.0404, 0.7694], ["O", 0.8342, 0.5689, 0.8038], ["O", 0.4472, 0.636, 0.8547], ["O", 0.5522, 0.0259, 0.4537], ["Ti", 0.8302, 0.9538, 0.7218], ["O", 0.103, 0.6188, 0.9793], ["Hf", 0.3765, 0.4089, 0.9282], ["O", 0.5133, 0.2334, 0.8648], ["O", 0.0477, 0.8764, 0.7984], ["Hf", 0.9764, 0.0337, 0.9202], ["O", 0.7271, 0.2078, 0.6126], ["O", 0.3741, 0.8606, 0.9864], ["Ti", 0.9248, 0.5009, 0.846], ["O", 0.8819, 0.9816, 0.9666], ["O", 0.3015, 0.5747, 0.803], ["Ti", 0.5586, 0.8856, 0.8693], ["O", 0.5911, 0.1802, 0.6851], ["O", 0.646, 0.9674, 0.6364], ["O", 0.8866, 0.7073, 0.9533], ["O", 0.8503, 0.8615, 0.8417], ["O", 0.4069, 0.8225, 0.8956], ["O", 0.6087, 0.46, 0.8332], ["O", 0.2744, 0.2617, 0.9019], ["Hf", 0.1124, 0.3035, 0.9211], ["O", 0.3847, 0.5496, 0.6026], ["Hf", 0.5312, 0.6876, 0.5031], ["O", 0.9619, 0.0988, 0.8167], ["O", 0.1257, 0.6362, 0.7502], ["O", 0.7984, 0.3026, 0.7023], ["Ti", 0.2139, 0.5856, 0.4975], ["O", 0.8891, 0.3795, 0.4383], ["Ti", 0.6793, 0.5424, 0.7865], ["O", 0.0393, 0.4057, 0.8809], ["Ti", 0.7446, 0.3552, 0.5915], ["O", 0.5792, 0.6379, 0.558], ["O", 0.7329, 0.329, 0.5402], ["O", 0.2001, 0.0451, 0.7748], ["Ti", 0.5401, 0.5802, 0.6049], ["O", 0.1852, 0.8319, 0.7057], ["O", 0.383, 0.8617, 0.434], ["O", 0.7028, 0.8156, 0.471], ["O", 0.6724, 0.0732, 0.5235], ["O", 0.9926, 0.9269, 0.7297], ["Ti", 0.1163, 0.7942, 0.7513], ["O", 0.1886, 0.6961, 0.8601], ["O", 0.8298, 0.057, 0.8874], ["Hf", 0.5956, 0.8413, 0.6745], ["Ti", 0.6996, 0.1064, 0.651], ["O", 0.7194, 0.5011, 0.9589], ["Hf", 0.3176, 0.9846, 0.8955], ["O", 0.4006, 0.4035, 0.9887], ["O", 0.709, 0.2344, 0.4594], ["O", 0.4991, 0.2735, 0.5102], ["Hf", 0.0775, 0.8336, 0.8569], ["O", 0.3579, 0.6391, 0.6976], ["O", 0.554, 0.4235, 0.6999], ["Ti", 0.8462, 0.7467, 0.802], ["Ti", 0.3014, 0.7714, 0.6743], ["O", 0.6243, 0.446, 0.609], ["Ti", 0.5017, 0.101, 0.7263], ["Hf", 0.5182, 0.5943, 0.7127], ["Ti", 0.6507, 0.2258, 0.5083], ["O", 0.2545, 0.8904, 0.8447], ["O", 0.8942, 0.3668, 0.9846], ["O", 0.177, 0.6251, 0.5494], ["Hf", 0.0209, 0.2701, 0.8353], ["O", 0.7268, 0.1631, 0.8233], ["O", 0.8075, 0.5515, 0.8861], ["Ti", 0.9898, 0.447, 0.6467], ["O", 0.4552, 0.9903, 0.7661], ["Hf", 0.5989, 0.8711, 0.7756], ["Ti", 0.8414, 0.6627, 0.7096], ["Ti", 0.1712, 0.5102, 0.7772], ["Ti", 0.8036, 0.0305, 0.8368], ["O", 0.9561, 0.6828, 0.8508], ["Ti", 0.3197, 0.7297, 0.833], ["O", 0.4166, 0.4063, 0.4404], ["O", 0.2757, 0.4365, 0.5089], ["O", 0.9226, 0.7174, 0.7522], ["O", 0.6471, 0.9559, 0.8303], ["O", 0.8834, 0.4192, 0.6087], ["Ti", 0.9223, 0.206, 0.7022], ["O", 0.6825, 0.7182, 0.8003], ["O", 0.4634, 0.8433, 0.8211], ["O", 0.5179, 0.8583, 0.5164], ["O", 0.0793, 0.5133, 0.47], ["O", 0.5583, 0.7634, 0.7299], ["O", 0.8927, 0.914, 0.4358], ["O", 0.5404, 0.7092, 0.9587], ["O", 0.7861, 0.8083, 0.6904], ["O", 0.424, 0.324, 0.8028], ["Hf", 0.2294, 0.2296, 0.7567], ["O", 0.871, 0.0979, 0.747], ["O", 0.6992, 0.2968, 0.9064], ["O", 0.0361, 0.1883, 0.9609], ["O", 0.0936, 0.0964, 0.4347], ["O", 0.0109, 0.3012, 0.6713], ["O", 0.1362, 0.9729, 0.8956], ["O", 0.268, 0.808, 0.7804], ["O", 0.6909, 0.3829, 0.769], ["O", 0.6682, 0.1015, 0.9595], ["O", 0.3738, 0.6402, 0.5], ["O", 0.3429, 0.0841, 0.8435], ["O", 0.4889, 0.2517, 0.9459], ["Ti", 0.4618, 0.6631, 0.9152], ["O", 0.2173, 0.3976, 0.744], ["O", 0.7829, 0.8948, 0.7708], ["Ti", 0.6454, 0.3149, 0.7198], ["O", 0.2376, 0.7316, 0.6272], ["O", 0.34, 0.5888, 0.9332], ["Ti", 0.5976, 0.1685, 0.9166], ["O", 0.195, 0.708, 0.4584], ["O", 0.9268, 0.5644, 0.6788], ["O", 0.7141, 0.5868, 0.7302], ["O", 0.4247, 0.8745, 0.671], ["O", 0.5197, 0.0211, 0.8981], ["O", 0.0362, 0.1804, 0.8853], ["Ti", 0.6901, 0.455, 0.91], ["Hf", 0.8375, 0.7358, 0.8981], ["O", 0.2721, 0.219, 0.4657], ["O", 0.846, 0.0754, 0.6754], ["O", 0.5754, 0.2029, 0.7588], ["O", 0.5829, 0.5961, 0.4546], ["Ti", 0.321, 0.9613, 0.7987], ["O", 0.3619, 0.4223, 0.8652], ["O", 0.2856, 0.0428, 0.9495], ["Ti", 0.6228, 0.9486, 0.4934], ["Ti", 0.3542, 0.2551, 0.8484], ["Ti", 0.3679, 0.333, 0.4844], ["O", 0.6651, 0.7862, 0.8918], ["O", 0.5755, 0.6684, 0.6543], ["O", 0.1968, 0.2579, 0.8158]]}, "definitions": "The barrier for holes is the channel's valence edge less the insulator's, and that for electrons is the insulator's conduction edge less the channel's. By our own rule, the glass's valence edge passes over one filled level for every 20 anions, which in oxides usually puts it 0.2 to 0.7 eV under the highest, and with nitrogen can put it further. Its conduction edge passes over up to as many empty levels that are spread over fewer than ten atoms.", "run_times": ["r²SCAN and HSE06 on the channel's crystal in our DFT code (8 atoms): 44 s on 16 vCPUs (Intel Xeon).", "melt, quench and vibrations of the glass with PET-MAD, 6 runs (102 atoms): 1,561 to 2,541 s each on 4 vCPUs (AMD EPYC).", "r²SCAN relaxation of the glass in our DFT code, 6 runs (102 atoms): 176 to 588 s each on 16 vCPUs (AMD EPYC).", "levels of the glass in our DFT code, once with HSE06 and twice with dielectric-dependent PBE0, 6 runs (102 atoms): 340 to 670 s each on 16 vCPUs (AMD EPYC).", "melt and quench of the insulator on the channel with PET-MAD, 10 runs (233 atoms): 431 to 1,116 s each on 16 vCPUs (AMD EPYC, Intel Xeon).", "r²SCAN relaxation of the stack in our DFT code, 10 runs (233 atoms): 306 to 516 s each on 16 vCPUs (AMD EPYC, Intel Xeon)."]}